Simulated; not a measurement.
{"material": "amorphous SiO₂/largely crystalline HfO₂ with an oxide layer of 75% Dy and 25% Sm", "family": "dipole layers between amorphous silica and largely crystalline hafnia", "design": {"dopant": "Dy", "codopant": "Sm", "share": 25}, "added_cations_1e14_per_cm2": {"Dy": 5.44, "Sm": 1.81}, "method": "Learned potentials made this structure. NEP89 quenched the two films, and PET-MAD relaxed them, and then, with every mass set to 25 u, melted the middle of the stack at 5000 K, held it at 3200 K for 4.5 ps, cooled it to 1400 K in 9 ps and then to 100 K, and relaxed it. r²SCAN in our DFT code at 500 eV (PAW, Γ point, dipole correction) then relaxed it for up to 12 steps, towards 0.12 eV/Å. Atoms tagged 0 stayed where the potentials put them, and those tagged 2 moved as one body. The undoped stacks' and crystalline oxides' values were calculated beforehand in our DFT code, with the same PAW files. A threshold shift is the vacuum step of a blank, which is the same stack with a layer of HfO₂, less this stack's. The learned potential is poor for open 4f shells, so it melted Y in place of Dy, and only the DFT relaxation tells the two apart. There Dy is trivalent, with its 4f electrons held in the core, so their levels are left out of the gap. The learned potential is poor for open 4f shells, so it melted Y in place of Sm, and only the DFT relaxation tells the two apart. There Sm is trivalent, with its 4f electrons held in the core, so their levels are left out of the gap.", "check_against_measurements": "This method missed its check: for six elements, differences between mean shifts were 0.32 V off, where 0.25 was allowed and predicting no change gives 0.44. That supports a large change's direction, and not its size. The other quantities are unchecked. Measured with Dy alone, in other stacks: about −0.25 V from a 1 nm cap, of which an unknown share reached the interface (Van Elshocht et al., Journal of Vacuum Science and Technology B 27, 209, 2009). No measured shift was compared for Sm.", "limits": "There is no silicon channel, gate metal or fixed charge, and the layer was put at the interface by hand. The potentials have no explicit long-range electrostatics. PET-MAD's energies favour large dipoles more than r²SCAN's do, so it probably exaggerates differences between layers. The slab's free faces can set its gap. The melt's height is fixed by an assumed volume for each oxide, which the added thickness mostly repeats.", "note": "This is one small glass. Its step scatters from glass to glass by 0.6 to 1.2 V, depending on the layer, so only the mean of many is a prediction. A state's shares are as our DFT code divides it among the atoms, and another division would give other shares.", "caution": "Some of these results are doubtful; see the notes after them.", "zero_of_the_shifts": "The blank only adds HfO₂ to HfO₂, which should shift nothing, yet its vacuum step lies 0.26 ± 0.05 V from that of the stack with no layer, for an unknown cause. So the zero of these shifts is unsure by about that much, and those from the blank were mostly more negative than the measured ones.", "threshold_shift_of_all_cells_V": {"mean": -0.396, "standard_error": 0.062, "cells": 128, "mean_from_the_stack_with_no_layer": -0.131}, "r2SCAN": {"vacuum_step_hafnia_less_silica_eV": -1.106, "slab_gap_eV": 3.613, "highest_filled_state_shares": {"O": 0.95, "Si": 0.03, "Hf": 0.0, "Sm": 0.0, "Dy": 0.01}, "lowest_empty_state_shares": {"O": 0.55, "Si": 0.44, "Hf": 0.0, "Sm": 0.0, "Dy": 0.0}, "threshold_shift_V": -0.538, "largest_force_left_eV_per_angstrom": 0.051, "dopants": {"Dy": {"effective_coordination_number": 5.67, "oxygen_bond_angstrom": 2.269, "share_of_its_oxygens_on_Si": 0.38, "share_of_its_oxygens_on_Hf": 0.54}, "Sm": {"effective_coordination_number": 5.03, "oxygen_bond_angstrom": 2.319, "share_of_its_oxygens_on_Si": 0.6, "share_of_its_oxygens_on_Hf": 0.3}}, "Si_O_Si_bridges": 42, "oxygens_on_one_Si": 11, "O_O_bonds": 0}, "structure_from_the_learned_potentials": {"cell_angstrom": [10.5, 10.5, 29.0], "elements": "O Si Si O O Si Si O O Si O O Si O O O O O Si O O O O O O O O O Si O O Si O O O Si Si O O O Si O O O Si O O Si O O Si Si Si O Si O O O O Si O O Si Si Si O Si Si O O O O O O Hf O Hf Hf O O O O Hf Hf O Hf O O O O O O Hf Hf O O Hf Hf O O Hf O O Hf Hf O O O O Hf Hf O O Hf O O Hf O O O O O Hf O O Hf O Hf O Hf O O O O Hf O O O Hf O O O O Hf O O O O O Sm O Dy O O O Dy Dy Sm Dy O Dy O O Dy", "tags": "01110100000101101000111101010101000000001111011110100011100101011101100111221122212122111222121122112212222111121121112212121211122222121122112111111111111111111111", "positions_angstrom": [[0.079, 10.281, 7.502], [7.104, 3.096, 10.769], [7.852, 8.739, 10.671], [1.043, 3.853, 9.667], [1.404, 2.57, 7.298], [7.631, 2.448, 8.604], [5.028, 10.358, 6.866], [2.867, 2.865, 5.188], [10.083, 4.404, 7.522], [9.795, 4.608, 5.91], [2.537, 8.238, 8.27], [6.91, 3.744, 15.009], [1.362, 2.436, 5.677], [6.076, 0.173, 13.87], [3.9, 8.394, 10.456], [9.0, 10.304, 5.343], [7.382, 9.661, 11.993], [5.268, 10.115, 8.445], [1.043, 3.939, 8.098], [8.203, 4.44, 5.559], [8.31, 2.449, 11.721], [4.226, 6.108, 11.921], [0.628, 2.323, 11.551], [8.884, 7.749, 11.356], [4.459, 1.349, 6.563], [0.381, 9.408, 9.606], [0.972, 0.906, 5.286], [6.383, 8.304, 10.089], [0.024, 10.211, 5.864], [0.873, 4.766, 12.205], [4.045, 9.175, 6.333], [4.344, 4.766, 11.001], [6.815, 3.069, 7.342], [0.403, 8.743, 5.343], [2.076, 5.134, 7.703], [9.358, 0.05, 8.554], [3.682, 5.298, 7.925], [0.218, 3.483, 5.15], [10.279, 6.094, 5.46], [7.656, 1.917, 5.223], [3.864, 7.725, 11.964], [0.957, 3.786, 14.792], [8.006, 3.768, 9.524], [3.108, 3.722, 11.328], [0.621, 7.326, 6.083], [4.192, 5.241, 9.462], [5.815, 3.968, 11.253], [5.126, 9.35, 9.92], [5.152, 10.483, 11.127], [2.228, 7.192, 5.873], [9.706, 1.635, 11.153], [4.264, 2.882, 6.034], [7.805, 0.562, 6.088], [8.265, 0.832, 7.633], [8.471, 3.552, 14.933], [6.66, 1.83, 9.749], [8.355, 9.565, 9.338], [6.435, 10.212, 6.084], [4.238, 3.925, 7.291], [0.295, 4.812, 13.701], [4.31, 6.599, 7.172], [1.186, 7.106, 10.243], [3.308, 7.849, 6.882], [1.475, 3.674, 11.197], [1.054, 8.033, 8.957], [9.469, 1.488, 9.482], [7.058, 3.302, 5.771], [5.818, 9.899, 12.509], [2.501, 8.107, 12.76], [5.545, 3.432, 5.154], [0.199, 7.421, 7.668], [6.816, 6.972, 14.933], [10.171, 7.331, 20.071], [9.158, 4.557, 13.798], [4.206, 3.782, 22.324], [0.324, 3.785, 23.799], [5.766, 9.069, 19.686], [3.481, 7.315, 17.931], [5.621, 5.537, 21.842], [3.091, 5.532, 22.036], [2.766, 0.281, 23.847], [7.064, 9.291, 17.945], [6.869, 2.031, 23.425], [0.531, 5.396, 19.815], [8.343, 5.533, 22.037], [6.87, 9.031, 23.425], [9.19, 3.907, 16.382], [1.52, 3.426, 17.357], [4.418, 3.726, 20.198], [8.015, 7.281, 23.848], [5.574, 3.785, 23.797], [5.618, 2.035, 21.839], [3.141, 3.783, 18.576], [1.62, 9.03, 23.426], [6.903, 3.808, 19.876], [9.623, 3.7, 20.164], [1.62, 5.531, 23.427], [4.207, 7.282, 22.326], [2.454, 6.897, 16.199], [8.025, 9.333, 15.268], [1.62, 2.031, 23.425], [0.324, 0.285, 23.798], [3.512, 9.66, 15.866], [9.457, 3.782, 22.325], [9.456, 7.284, 22.325], [0.324, 7.287, 23.801], [0.369, 2.036, 21.841], [2.039, 5.818, 18.605], [9.706, 0.382, 20.217], [8.342, 3.755, 18.418], [5.849, 5.576, 19.634], [3.092, 9.031, 22.037], [1.951, 8.733, 18.279], [0.333, 2.313, 16.191], [8.015, 0.281, 23.847], [1.715, 3.636, 20.034], [8.279, 0.316, 18.542], [4.405, 9.276, 18.258], [2.765, 7.279, 23.849], [3.092, 2.034, 22.036], [7.177, 5.384, 17.877], [8.342, 9.033, 22.037], [2.969, 0.077, 17.594], [2.766, 3.781, 23.85], [4.496, 5.162, 18.003], [9.456, 0.283, 22.324], [4.524, 0.324, 20.276], [5.651, 1.957, 19.691], [9.77, 5.362, 18.337], [4.205, 0.283, 22.324], [5.574, 0.286, 23.797], [0.371, 5.537, 21.842], [8.342, 2.033, 22.035], [5.573, 7.285, 23.8], [0.554, 9.231, 19.621], [0.37, 9.035, 21.841], [0.5, 6.308, 14.255], [4.376, 7.209, 20.006], [6.871, 5.531, 23.426], [5.621, 9.035, 21.842], [9.72, 7.13, 16.395], [9.684, 9.328, 18.245], [8.016, 3.781, 23.849], [0.476, 2.042, 19.761], [4.026, 1.962, 18.152], [5.145, 7.303, 16.876], [6.992, 0.287, 20.039], [9.762, 1.946, 18.057], [6.945, 7.284, 19.803], [1.835, 8.531, 14.872], [10.393, 9.056, 13.872], [5.917, 5.446, 16.03], [5.063, 8.472, 12.846], [7.14, 2.002, 18.107], [9.776, 0.218, 11.846], [8.557, 7.378, 18.183], [5.931, 8.963, 15.704], [8.554, 0.165, 13.763], [0.421, 8.59, 11.668], [9.177, 2.041, 14.787], [8.898, 7.438, 14.479], [1.381, 0.69, 16.356], [1.68, 0.544, 19.294], [0.724, 5.595, 16.504]]}, "structure_after_r2SCAN": {"cell_angstrom": [10.5, 10.5, 29.0], "elements": "O Si Si O O Si Si O O Si O O Si O O O O O Si O O O O O O O O O Si O O Si O O O Si Si O O O Si O O O Si O O Si O O Si Si Si O Si O O O O Si O O Si Si Si O Si Si O O O O O O Hf O Hf Hf O O O O Hf Hf O Hf O O O O O O Hf Hf O O Hf Hf O O Hf O O Hf Hf O O O O Hf Hf O O Hf O O Hf O O O O O Hf O O Hf O Hf O Hf O O O O Hf O O O Hf O O O O Hf O O O O O Sm O Dy O O O Dy Dy Sm Dy O Dy O O Dy", "tags": "01110100000101101000111101010101000000001111011110100011100101011101100111221122212122111222121122112212222111121121112212121211122222121122112111111111111111111111", "positions_angstrom": [[0.079, 10.281, 7.502], [7.065, 3.1, 10.763], [7.825, 8.691, 10.618], [1.02, 3.831, 9.664], [1.404, 2.57, 7.298], [7.626, 2.45, 8.612], [5.028, 10.358, 6.866], [2.867, 2.865, 5.188], [10.083, 4.404, 7.522], [9.795, 4.608, 5.91], [2.537, 8.238, 8.27], [6.878, 3.797, 15.021], [1.362, 2.436, 5.677], [6.032, 0.11, 13.84], [3.884, 8.37, 10.417], [9.0, 10.304, 5.343], [7.342, 9.541, 11.983], [5.268, 10.115, 8.445], [1.043, 3.939, 8.098], [8.203, 4.44, 5.559], [8.266, 2.432, 11.714], [4.136, 6.091, 11.905], [0.576, 2.332, 11.566], [8.869, 7.685, 11.248], [4.459, 1.349, 6.563], [0.359, 9.398, 9.585], [0.972, 0.906, 5.286], [6.365, 8.264, 10.019], [0.024, 10.211, 5.864], [0.828, 4.788, 12.174], [4.045, 9.175, 6.333], [4.298, 4.747, 10.998], [6.815, 3.069, 7.342], [0.403, 8.743, 5.343], [2.076, 5.134, 7.703], [9.358, 0.05, 8.554], [3.682, 5.298, 7.925], [0.218, 3.483, 5.15], [10.279, 6.094, 5.46], [7.656, 1.917, 5.223], [3.787, 7.711, 11.923], [0.912, 3.851, 14.758], [7.967, 3.782, 9.536], [3.068, 3.698, 11.33], [0.621, 7.326, 6.083], [4.177, 5.226, 9.463], [5.771, 3.957, 11.266], [5.116, 9.319, 9.892], [5.149, 10.436, 11.108], [2.228, 7.192, 5.873], [9.668, 1.638, 11.13], [4.264, 2.882, 6.034], [7.805, 0.562, 6.088], [8.265, 0.832, 7.633], [8.439, 3.626, 14.925], [6.626, 1.837, 9.74], [8.328, 9.584, 9.328], [6.435, 10.212, 6.084], [4.238, 3.925, 7.291], [0.236, 4.862, 13.664], [4.31, 6.599, 7.172], [1.19, 7.1, 10.231], [3.308, 7.849, 6.882], [1.435, 3.674, 11.197], [1.053, 8.027, 8.951], [9.446, 1.521, 9.455], [7.058, 3.302, 5.771], [5.785, 9.82, 12.488], [2.432, 8.138, 12.705], [5.545, 3.432, 5.154], [0.199, 7.421, 7.668], [6.761, 7.055, 14.952], [10.117, 7.4, 20.013], [9.102, 4.591, 13.748], [4.161, 3.847, 22.282], [0.279, 3.85, 23.757], [5.727, 9.118, 19.653], [3.429, 7.374, 17.915], [5.577, 5.602, 21.8], [3.047, 5.597, 21.994], [2.721, 0.346, 23.805], [7.002, 9.342, 17.928], [6.825, 2.096, 23.383], [0.481, 5.462, 19.774], [8.298, 5.597, 21.995], [6.826, 9.096, 23.383], [9.172, 4.013, 16.351], [1.5, 3.477, 17.304], [4.376, 3.786, 20.158], [7.97, 7.345, 23.807], [5.53, 3.85, 23.755], [5.574, 2.1, 21.797], [3.099, 3.841, 18.546], [1.576, 9.094, 23.384], [6.87, 3.886, 19.835], [9.576, 3.761, 20.117], [1.576, 5.596, 23.385], [4.162, 7.347, 22.284], [2.449, 6.935, 16.17], [8.026, 9.383, 15.37], [1.576, 2.096, 23.383], [0.28, 0.35, 23.756], [3.55, 9.774, 15.862], [9.413, 3.847, 22.283], [9.412, 7.348, 22.283], [0.279, 7.351, 23.759], [0.325, 2.101, 21.799], [2.003, 5.873, 18.58], [9.652, 0.448, 20.17], [8.303, 3.827, 18.375], [5.805, 5.636, 19.591], [3.048, 9.096, 21.995], [1.896, 8.799, 18.23], [0.312, 2.353, 16.165], [7.971, 0.346, 23.805], [1.664, 3.691, 19.984], [8.224, 0.374, 18.496], [4.339, 9.339, 18.258], [2.72, 7.344, 23.807], [3.047, 2.099, 21.994], [7.138, 5.453, 17.831], [8.298, 9.098, 21.995], [2.954, 0.157, 17.581], [2.722, 3.846, 23.808], [4.456, 5.206, 17.968], [9.411, 0.348, 22.282], [4.477, 0.398, 20.232], [5.609, 2.017, 19.653], [9.735, 5.427, 18.294], [4.161, 0.348, 22.282], [5.529, 0.351, 23.756], [0.327, 5.601, 21.8], [8.298, 2.098, 21.993], [5.529, 7.35, 23.758], [0.495, 9.303, 19.566], [0.326, 9.1, 21.799], [0.427, 6.36, 14.21], [4.33, 7.263, 19.98], [6.826, 5.596, 23.384], [5.576, 9.1, 21.8], [9.75, 7.212, 16.381], [9.628, 9.396, 18.201], [7.972, 3.846, 23.807], [0.42, 2.106, 19.727], [3.994, 2.02, 18.118], [5.132, 7.364, 16.932], [6.951, 0.345, 20.0], [9.721, 2.013, 18.0], [6.902, 7.337, 19.767], [1.777, 8.661, 14.894], [10.282, 9.095, 13.815], [5.855, 5.507, 16.026], [4.999, 8.419, 12.81], [7.097, 2.072, 18.078], [9.73, 0.194, 11.755], [8.516, 7.434, 18.14], [5.904, 9.023, 15.754], [8.499, 0.214, 13.75], [0.347, 8.56, 11.646], [9.146, 2.119, 14.804], [8.851, 7.498, 14.51], [1.337, 0.712, 16.298], [1.619, 0.619, 19.238], [0.71, 5.637, 16.465]]}, "notes_on_the_results": {"known_limit": "Where our DFT code holds a lanthanide's 4f shell in the core, it uses pslibrary's PAW files with an added f projector. That projector was set by agreement with VASP, so a repeat in VASP isn't wholly independent. "}, "run_times": ["melt and quench of 2 cells with the learned potential PET-MAD, 64 runs (164 atoms): 2,102 to 5,793 s each on 4 vCPUs (AMD EPYC, Intel Xeon).", "r²SCAN relaxation in our DFT code, 128 runs (164 atoms): 162 to 1,256 s each on 16 vCPUs (AMD EPYC, Intel Xeon).", "HSE06 single point in our DFT code, 4 runs (164 atoms): 432 to 1,277 s each on 16 vCPUs (AMD EPYC, Intel Xeon)."]}